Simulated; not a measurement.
{"subject": "Segregation of Ti in place of Ni to the Σ5 (210)[001] symmetric tilt boundary of NiAl (CsCl type)", "series": ["Guests in place of Ni at the Σ5 (210)[001] symmetric tilt boundary of NiAl (CsCl type), in which the guest changes", "Ti in place of Ni at the grain boundaries of NiAl (CsCl type), in which the boundary changes"], "method": "Plane-wave PAW r²SCAN, at a cutoff of 480 eV, with no spin–orbit coupling, zero-point energy or entropy. The periodic cell has 176 sites and one guest for every 0.73 nm² of the boundary, 8.6 Å from its images. Its size is fixed, and its second boundary, whose atoms are held, is 14.4 Å away. The learned potential PET-MAD proposed forms at the boundary from 39 starts. r²SCAN relaxed 5 of those forms, mostly the likeliest to be lowest. The perfect crystal, in a cell of 128 sites, was searched likewise. Throughout, the perfect crystal included, the guest replaces one Ni atom. It may prefer another sort of site, which isn't compared here. A guest beside a vacancy wasn't tried, and a large one may lie lower there. Relaxations ran to 0.015 eV/Å, looser than the program's default, on 5 k-points with a Gaussian smearing of 0.25 eV. Each energy is a single point on 27 k-points, at a smearing of 0.15 eV, with a search for lower electronic states, extrapolated to no smearing. In those the program solves a few k-points and interpolates to the rest, which isn't its default, and the search's trials take a coarser mesh. The other cells' meshes are about as dense. The other methods are such single points on r²SCAN's lowest structures, scaled to their own volume of NiAl: PBEsol (360 eV, lengths × 0.9993) and RPBE (360 eV, lengths × 1.0186). Neighbours are an element's atoms up to 1.25 times as far as its nearest. A Bader charge is left out where the program warned that the basins are ill-defined. A segregation energy is a form's energy less that of the guest's lowest form in the perfect crystal, so a negative one means that the boundary binds it. Whether the guest would dissolve or precipitate isn't tested.", "known_errors": "In our tests on 6 cases in conducting compounds, twice the area moved the lowest segregation energy by 0.03 eV on average (3% of the mean size, and at most 0.05 eV), and the change in the work of separation by 0.02 eV on average (2% of the mean size, and at most 0.03 eV). Harder searches on other potentials found a form over 0.05 eV lower, in the bulk or at the boundary, in 1 of 20 random cases, and on the faces in 1 of 20. The wider cells were of NiAl, RuAl and TiN, the searches were in those, ZrN and TaN, and neither had a silicide or an antisite.", "lab_check": "Too few measurements could be compared to pass or fail our segregation energies in conducting compounds. Against the only one, a loosely measured free energy in NiAl, r²SCAN bound the guest too strongly, by 438% of the measured size.", "clean_boundary": {"method": "r²SCAN", "crystal": "CsCl type", "sigma": 5, "disorientation_deg": 36.87, "energy_J_m2": 1.189, "excess_volume_A": 0.34, "work_of_separation_J_m2": 3.28, "roomiest_hole_radius_A": 1.98, "roomiest_hole_radius_in_the_bulk_A": 1.6, "repeat_in_coincidence_cells": 1, "found_by": "A search of 932 trials on interatomic potentials, ranked by the learned PET-MAD, varied the grains' slide, the boundary's number of atoms and its repeat, at the crystal's composition. r²SCAN relaxed the lowest candidates, and this is the lowest of those that ended soundly, or the simplest that ties with it."}, "in_the_perfect_crystal": [{"form": "in place of Ni", "r²SCAN": {"site_without_the_guest": {"neighbours": "8 Al at a mean 2.48 Å and 6 Ni at a mean 2.86 Å", "Voronoi_volume_A3": 11.7}, "guest_to_neighbours_A": {"Al": [2.6, 2.6, 2.6, 2.6, 2.6, 2.6, 2.6, 2.6], "Ni": [2.83, 2.83, 2.83, 2.83, 2.84, 2.84]}, "guest_Voronoi_volume_A3": 12.9, "largest_move_of_the_host_A": 0.12, "guest_Bader_charge_e": 0.86, "guest_Hirshfeld_moment_muB": 0.91}, "PBEsol": {"guest_Hirshfeld_moment_muB": 0.0}, "RPBE": {"guest_Hirshfeld_moment_muB": 0.11}}], "at_the_boundary": [{"form": "in place of Ni, 0.3 Å from the plane", "such_places_per_nm2": 5.45, "r²SCAN": {"site_without_the_guest": {"neighbours": "6 Al at a mean 2.48 Å and 6 Ni at a mean 2.72 Å", "Voronoi_volume_A3": 12.1}, "guest_to_neighbours_A": {"Ni": [2.37, 2.38, 2.66, 2.73, 2.74, 2.92], "Al": [2.6, 2.61, 2.61, 2.77, 2.77, 2.84]}, "guest_Voronoi_volume_A3": 13.5, "largest_move_of_the_host_A": 0.32, "guest_Hirshfeld_moment_muB": 0.0, "segregation_energy_eV": -1.09}, "PBEsol": {"guest_Hirshfeld_moment_muB": 0.0}, "RPBE": {"guest_Hirshfeld_moment_muB": 0.0}}, {"form": "in place of Ni, 1.6 Å from the plane (the tightest site)", "such_places_per_nm2": 5.45, "r²SCAN": {"site_without_the_guest": {"neighbours": "6 Al at a mean 2.41 Å and 6 Ni at a mean 2.69 Å", "Voronoi_volume_A3": 11.3}, "guest_off_that_site_A": 0.51, "guest_to_neighbours_A": {"Ni": [2.34, 2.34], "Al": [2.59, 2.59, 2.63, 2.64, 2.77, 2.77, 2.96, 3.14]}, "guest_Voronoi_volume_A3": 13.4, "largest_move_of_the_host_A": 0.3, "guest_Bader_charge_e": 1.06, "guest_Hirshfeld_moment_muB": 0.0, "segregation_energy_eV": -0.87}}, {"form": "in place of Ni, 2.7 Å from the plane", "such_places_per_nm2": 5.45, "r²SCAN": {"site_without_the_guest": {"neighbours": "8 Al at a mean 2.51 Å and 6 Ni at a mean 2.82 Å", "Voronoi_volume_A3": 11.9}, "guest_to_neighbours_A": {"Ni": [2.47, 2.59, 2.75, 2.76, 2.96], "Al": [2.66, 2.66, 2.69, 2.69, 2.73, 2.73, 2.74, 2.74]}, "guest_Voronoi_volume_A3": 13.4, "largest_move_of_the_host_A": 0.41, "guest_Bader_charge_e": 1.14, "guest_Hirshfeld_moment_muB": 0.0, "segregation_energy_eV": -0.69}}, {"form": "in place of Ni, 2.6 Å from the plane (the roomiest site)", "such_places_per_nm2": 5.45, "r²SCAN": {"site_without_the_guest": {"neighbours": "8 Al at a mean 2.50 Å and 5 Ni at a mean 2.84 Å", "Voronoi_volume_A3": 12.1}, "guest_to_neighbours_A": {"Ni": [2.64, 2.69, 2.81, 2.82, 3.02], "Al": [2.64, 2.64, 2.65, 2.65, 2.66, 2.66, 2.68, 2.68]}, "guest_Voronoi_volume_A3": 13.6, "largest_move_of_the_host_A": 0.21, "guest_Bader_charge_e": 0.93, "guest_Hirshfeld_moment_muB": 0.0, "segregation_energy_eV": -0.37}}, {"form": "in place of Ni, 1.6 Å from the plane", "such_places_per_nm2": 5.45, "r²SCAN": {"site_without_the_guest": {"neighbours": "7 Al at a mean 2.44 Å and 5 Ni at a mean 2.84 Å", "Voronoi_volume_A3": 12.1}, "guest_off_that_site_A": 0.43, "guest_to_neighbours_A": {"Al": [2.48, 2.6, 2.6, 2.73, 2.73, 2.74, 2.74], "Ni": [2.56, 2.82, 2.83, 3.0, 3.02]}, "guest_Voronoi_volume_A3": 14.5, "largest_move_of_the_host_A": 0.51, "guest_Hirshfeld_moment_muB": 0.0, "segregation_energy_eV": -0.27}}], "lowest_form": {"segregation_energy_eV": {"r²SCAN": -1.09, "PBEsol": -1.01, "RPBE": -0.92}, "agreement": "The methods agree on the sign. In r²SCAN, PBEsol and RPBE the boundary binds the guest. They span 0.17 eV, or 16% of the largest."}, "cohesion": {"method": "The cell is parted at the weakest cut that was found for the clean boundary (others may be as weak) by 13 Å of vacuum, with a dipole correction, and relaxed. The change in the work of separation is the guest's energy on the faces less that in its lowest form at the boundary (Rice and Wang's measure), so a positive one strengthens it and a negative one embrittles it. This is ideal brittle parting, with no plasticity, and it matters only as far as the guest gathers there. r²SCAN relaxed 2 of the potential's forms on the faces.", "lab_check": "Too few measurements could be compared to pass or fail our changes to cohesion in conducting compounds. r²SCAN had the right sign for 0 of 2 guests that mechanical tests find to strengthen NiAl's boundaries, or for 2 of 2 with the guest left where the cut finds it. No other compound was checked.", "doubts": ["Some of these results are doubtful; see the notes after them."], "with_the_guest_in_its_lowest_form_on_or_just_under_either_face": {"form": "in place of Ni, 0.4 Å beyond the outermost plane of a face that ends in Al and Ni", "r²SCAN": {"site_without_the_guest": {"neighbours": "4 Al at a mean 2.39 Å and 4 Ni at a mean 2.82 Å"}, "guest_off_that_site_A": 0.6, "guest_to_neighbours_A": {"Ni": [2.61, 2.9, 2.9], "Al": [2.64, 2.64, 2.88, 2.88]}, "largest_move_of_the_host_A": 0.06, "guest_Bader_charge_e": 0.97, "guest_Hirshfeld_moment_muB": 1.45, "change_in_work_function_eV": -0.37, "segregation_energy_eV": -1.88}, "PBEsol": {"guest_Hirshfeld_moment_muB": 0.67}, "RPBE": {"guest_Hirshfeld_moment_muB": 1.11}, "change_in_work_of_separation_eV_per_guest": {"r²SCAN": -0.79, "PBEsol": -0.63, "RPBE": -0.44}, "at_this_coverage": {"r²SCAN": {"J_m2": -0.17, "percent_of_the_clean_work": -5.3}}, "agreement": "The methods agree on the sign. In r²SCAN, PBEsol and RPBE it lowers the work of separation of the boundary. They span 0.35 eV, or 44% of the largest."}, "with_the_guest_left_where_that_cut_finds_it": "the same form", "notes_on_the_results": {"doubts": ["In r²SCAN, on the faces, the cell without the guest is magnetic, which may be an artefact."]}}, "structure": {"about": "The lowest form at the boundary, relaxed in r²SCAN, in Å, from the guest outwards. The boundary is normal to z.", "cell": [[5.728, 6.404, 0.0], [-5.728, 6.404, 0.0], [0.0, 0.0, 28.848]], "atoms": "Ti 0.00 0.00 0.00; Ni 1.36 0.30 1.92; Ni -1.37 0.30 1.92; Al 1.49 0.43 -2.09; Al -1.50 0.43 -2.09; Al -0.01 2.34 1.16; Ni 0.00 2.31 -1.30; Ni 2.71 -0.28 -0.11; Ni -2.72 -0.28 -0.11; Al 1.43 -2.32 -0.52; Al -1.44 -2.31 -0.52; Al -0.01 -1.74 2.24; Ni 0.00 -1.51 -2.50; Al 2.81 2.04 1.01; Al -2.82 2.04 1.01; Al -0.01 0.96 3.73; Ni 2.82 2.32 -1.36; Ni -2.82 2.32 -1.36; Al 2.82 -1.67 2.14; Al -2.83 -1.67 2.14; Ni 0.00 1.09 -3.89; Ni 2.85 -1.55 -2.49; Ni -2.86 -1.55 -2.49; Ni 0.00 -4.11 -1.37; Ni 1.47 2.88 2.98; Ni -1.48 2.88 2.98; Al 1.44 4.23 -0.50; Al -1.45 4.23 -0.50; Al -0.01 -4.40 1.02; Ni 1.42 -1.05 4.21; Ni -1.43 -1.05 4.21; Ni 4.21 0.27 1.86; Ni -4.22 0.27 1.86; Al 1.42 3.00 -3.21; Al -1.43 3.00 -3.21; Al 4.28 0.41 -1.87; Al -4.28 0.41 -1.87; Al 2.87 0.93 3.70; Al -2.87 0.93 3.70; Al 1.43 -0.85 -4.48; Al -1.44 -0.85 -4.48; Ni 1.44 -3.60 2.91; Ni -1.45 -3.60 2.91; Al 1.42 -3.41 -3.21; Al -1.43 -3.41 -3.21; Ni 2.90 1.10 -3.88; Ni -2.91 1.10 -3.88; Al -0.01 4.81 2.21; Ni 0.00 4.88 -2.47; Al 0.00 -2.94 4.85; Ni 0.00 -2.74 -5.11; Ni 1.43 1.60 5.56; Ni -1.44 1.60 5.56; Al 0.00 3.50 4.88; Ni 4.26 -1.05 4.20; Ni -4.27 -1.05 4.20; Ni 0.00 6.12 -0.07; Al 0.00 -0.36 6.16; Al 1.44 1.73 -5.78; Al -1.45 1.73 -5.78; Al 4.29 -0.85 -4.44; Al -4.30 -0.85 -4.44; Ni 0.00 3.64 -5.10; Al 2.83 -2.93 4.88; Al -2.84 -2.93 4.88; Ni 0.00 -0.19 -6.40; Ni 2.86 -2.75 -5.10; Ni -2.86 -2.75 -5.10; Ni 0.00 -5.35 -3.81; Al -0.01 -5.51 3.63; Al 2.86 -0.37 6.16; Al -2.86 -0.37 6.16; Ni 2.88 -0.20 -6.39; Ni -2.88 -0.20 -6.39; Ni 4.31 1.56 5.54; Ni -4.32 1.56 5.54; Ni 1.42 -2.27 6.78; Ni -1.42 -2.27 6.78; Al 1.43 -2.12 -7.02; Al -1.44 -2.12 -7.02; Al 1.41 -4.67 -5.77; Al -1.42 -4.67 -5.77; Al 0.00 2.20 7.46; Ni 0.00 2.35 -7.71; Ni 1.44 4.13 6.77; Ni -1.44 4.13 6.77; Ni 1.43 0.26 8.09; Ni -1.43 0.26 8.09; Al 2.87 2.19 7.45; Al -2.88 2.19 7.45; Al 1.43 4.27 -7.01; Al -1.43 4.27 -7.01; Al 1.44 0.45 -8.31; Al -1.44 0.45 -8.31; Ni 2.87 2.35 -7.71; Ni -2.87 2.35 -7.71; Al 0.00 -4.21 7.46; Al 0.00 6.03 6.14; Ni 0.00 -4.04 -7.70; Al 0.00 -1.66 8.72; Ni 0.00 6.20 -6.38; Ni 0.00 -1.48 -8.91; Ni 4.30 0.25 8.09; Ni -4.30 0.25 8.09; Al 2.86 -1.67 8.71; Al -2.86 -1.67 8.71; Al 4.30 0.45 -8.31; Al -4.30 0.45 -8.31; Ni 2.87 -1.48 -8.91; Ni -2.87 -1.48 -8.91; Ni 1.43 2.80 9.37; Ni -1.44 2.80 9.37; Al 0.00 4.73 8.71; Al 0.00 0.90 10.01; Ni 1.43 -3.60 9.37; Ni -1.43 -3.60 9.37; Al 1.43 3.03 -9.60; Al -1.43 3.03 -9.60; Ni 0.00 4.91 -8.92; Al 1.43 -3.37 -9.61; Al -1.43 -3.37 -9.61; Ni 0.00 1.15 -10.25; Al 2.86 0.89 10.01; Al -2.87 0.89 10.01; Ni 2.87 1.16 -10.25; Ni -2.87 1.16 -10.25; Ni 1.43 -1.02 10.65; Ni -1.43 -1.02 10.65; Al 1.43 -0.82 -10.78; Al -1.43 -0.82 -10.78; Al 0.00 -5.51 10.01; Ni 0.00 -5.25 -10.25; Ni 4.29 -1.02 10.64; Ni -4.30 -1.02 10.64; Al 0.00 -2.95 11.24; Al 4.30 -0.82 -10.78; Al -4.30 -0.82 -10.78; Al 0.00 3.45 11.24; Ni 0.00 -2.74 -11.53; Al 2.86 -2.95 11.24; Al -2.86 -2.95 11.24; Ni 0.00 3.66 -11.53; Ni 1.43 1.56 11.95; Ni -1.43 1.56 11.95; Ni 2.86 -2.74 -11.53; Ni -2.86 -2.74 -11.53; Al 1.43 1.78 -12.28; Al -1.43 1.78 -12.28; Ni 0.00 -0.17 -12.56; Al 0.00 -0.38 12.57; Ni 4.30 1.56 11.95; Ni -4.30 1.56 11.95; Ni 2.86 -0.17 -12.56; Ni -2.86 -0.17 -12.56; Al 2.86 -0.38 12.57; Al -2.87 -0.38 12.57; Al 1.43 -4.63 -12.28; Al -1.43 -4.63 -12.28; Ni 1.43 -2.30 13.07; Ni -1.43 -2.30 13.07; Al 1.43 -1.95 -13.42; Al -1.43 -1.95 -13.42; Ni -1.43 4.10 13.07; Ni 1.43 4.10 13.07; Al 0.00 6.02 12.57; Ni 0.00 6.23 -12.56; Al 0.00 2.28 13.93; Al 1.43 4.45 -13.42; Al -1.43 4.45 -13.42; Al 2.86 2.28 13.93; Al -2.86 2.28 13.93; Ni 1.43 0.37 14.34; Ni -1.43 0.37 14.34; Al 0.00 -4.12 13.93; Ni 4.29 0.37 14.34; Ni -4.30 0.37 14.34"}, "run_times": ["relaxations with the learned potential PET-MAD, which propose the guest's sites, 3 runs (128 to 176 atoms): 52 to 166 s each on 16 vCPUs (AMD EPYC).", "r²SCAN relaxation, 11 runs (128 to 176 atoms): 86 to 494 s each on 8 vCPUs (AMD EPYC, AMD EPYC 9755, Intel Xeon).", "r²SCAN single point, with a search for lower electronic states, in the DFT code, 4 runs (128 to 176 atoms): 30 to 138 s each on one H200.", "PBEsol stresses of the perfect crystal, for its lattice, in the DFT code (2 atoms): 5 s on 16 vCPUs (AMD EPYC).", "PBEsol single point, with a search for lower electronic states, in the DFT code, 2 runs (128 to 176 atoms): 21 to 24 s each on one H200.", "PBEsol single point, with a search for lower electronic states, in the DFT code, 2 runs (128 to 176 atoms): 56 to 326 s each on 16 vCPUs (AMD EPYC).", "RPBE stresses of the perfect crystal, for its lattice, in the DFT code (2 atoms): 7 s on 16 vCPUs (AMD EPYC).", "RPBE single point, with a search for lower electronic states, in the DFT code, 3 runs (128 to 176 atoms): 21 to 34 s each on one H200.", "RPBE single point, with a search for lower electronic states, in the DFT code, 2 runs (128 to 176 atoms): 88 to 435 s each on 16 vCPUs (AMD EPYC).", "r²SCAN single point, with a search for lower electronic states, in the DFT code, 6 runs (176 atoms): 771 to 3,356 s each on 16 vCPUs (AMD EPYC, Intel Xeon).", "r²SCAN relaxation, 2 runs (176 atoms): 12 to 37 s each on one H100.", "r²SCAN relaxation, 3 runs (176 atoms): 191 to 331 s each on 16 vCPUs (AMD EPYC, Intel Xeon 6975P-C).", "r²SCAN single point, with a search for lower electronic states, in the DFT code (176 atoms): 1,405 s on 32 vCPUs (AMD EPYC).", "r²SCAN single point, with a search for lower electronic states, in the DFT code (176 atoms): 86 s on one H100.", "PBEsol single point, with a search for lower electronic states, in the DFT code, 2 runs (176 atoms): 36 to 48 s each on one H100.", "RPBE single point, with a search for lower electronic states, in the DFT code (176 atoms): 38 s on one H100."]}